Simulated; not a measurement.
{"formula": "Ta4AlC3", "space_group": "P6_3/mmc", "property": "the elastic constants, and the bulk, shear and Young's moduli", "method": {"name": "small strains, starting from the crystal as relaxed in SCAN", "program": "VASP 6.6.1", "run_in": "SCAN", "as_run": ["VASP strained the relaxed crystal, in SCAN."], "in_general": "The cell is strained slightly along each independent direction, its atoms are relaxed, and the elastic constants are read from the stresses, in the ground state's own method and magnetic order. The moduli are Hill's means for a dense polycrystal at 0 K. They say how a perfect crystal gives at first, and nothing of when it yields or breaks. Our DFT code, VASP or ABINIT gives the forces and stresses, and our own scripts fit the constants to them. Outside our DFT code they also relax the atoms, and they correct VASP's stress for its cutoff.", "caveats": ["Two forms have this group. This is β, with some Ta in trigonal prisms of C, and α is calculated apart."]}, "notes": ["VASP strained the relaxed crystal, in SCAN."], "values": {"bulk_modulus_in_GPa": 254, "shear_modulus_in_GPa": 156, "Young's_modulus_in_GPa": 389}, "structure": {"cell": {"a": 3.072, "c": 24.538}, "sites": [["Ta", "4f", "1/3", "2/3", 0.0548], ["Ta", "4f", "1/3", "2/3", 0.6593], ["Al", "2c", "1/3", "2/3", 0.25], ["C", "2a", 0, 0, 0], ["C", "4e", 0, 0, 0.1105]], "relaxed_in": "SCAN", "starting_structure": "a calculated one from the Materials Project"}, "notes_on_the_results": {"notes": ["Elastic constants in GPa (atoms relaxed under strains of about 2%, x along a and y in the plane of a and b): C₁₁ = 487, C₁₂ = 146, C₁₃ = 148, C₃₃ = 434, C₄₄ = 146.", "A polycrystal, by Hill's mean: bulk modulus 254 GPa, shear modulus 156 GPa, Young's modulus 389 GPa, Poisson's ratio 0.25."]}, "run_times": {"this_calculation": ["The learned potential PET-OMat, finite-difference Hessian to precondition DFT's relaxation, 4 runs (16 atoms): 14 to 15 s each on 4 vCPUs (Intel Xeon), summing to 58 s.", "VASP, SCAN relaxation in a fixed cell for the elastic constants, 2 runs (16 atoms, 1,083 k-points, 11 steps): 41 to 62 min each on 16 vCPUs (AMD EPYC).", "VASP, SCAN relaxation in a fixed cell for the elastic constants, 2 runs (16 atoms, 1,083 k-points, 4 steps): 58 min to 2.8 h each on 32 vCPUs.", "Together these used 148 vCPU-hours."]}}